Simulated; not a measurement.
{"formula": "GdIn3", "space_group": "Pm-3m", "property": "relaxed structure and ground state", "method": {"name": "PBEsol", "program": "dft", "in_general": "The crystal is relaxed with density functional theory in a plane-wave PAW code, using PBEsol, a GGA functional, with spin. DFT starts from a learned potential's guess (PET-MAD or PET-OMat) where that lies near the starting structure, and from the starting structure too where the guess goes far. A few collinear magnetic orders are tried wherever a moment survives, and the relaxation keeps the starting symmetry unless such an order lowers it. All this is at 0 K, for perfectly ordered crystals, without zero-point energy, spin–orbit coupling, a Hubbard U or long-range dispersion forces."}, "structure": {"cell": {"a": 4.579}, "sites": [["Gd", "1a", 0, 0, 0], ["In", "3c", 0, 0.5, 0.5]], "relaxed_in": "PBEsol", "starting_structure": "a calculated one from the Materials Project", "before_relaxation": {"space_group": "Pm-3m", "cell": {"a": 4.639}, "sites": [["Gd", "1a", 0, 0, 0], ["In", "3c", 0, 0.5, 0.5]]}}, "values": {"volume_Å3_per_atom": 24.0, "density_g_per_cm3": 8.68, "formation_energy_eV_per_atom": -0.497, "band_gap_eV": 0.0, "magnetic_order": "antiferromagnetic", "net_spin_moment_μB_per_formula_unit": 0.0, "largest_atomic_spin_moment_μB": 7.01}, "notes_on_the_results": {"notes": ["Relaxed GdIn₃: space group Pm-3m, 4 atoms in the primitive cell, 24.00 Å³ per atom, 8.68 g/cm³", "Neighbours: Gd has 12 In at 3.24 Å [cuboctahedron]. In has 4 Gd at 3.24 Å and 8 In at 3.24 Å [cuboctahedron].", "Formation energy: −0.497 eV per atom, from hcp Gd (space group P6_3/mmc, antiferromagnetic in PBEsol, unlike the real metal) and tetragonal In (space group I4/mmm).", "Magnetism: antiferromagnetic, with no net moment. Spins are opposed in 1/3 of the Gd–Gd pairs at 4.58 Å and in 2/3 at 6.48 Å. The spins form alternating (100) layers, 4.6 Å apart. The moments within atomic spheres, whose radii are about 0.4 of each atom's shortest bond and so grow with it, are Gd ±7.01 μB.", "This is the lowest state found from four collinear starts. On the structure relaxed from parallel spins, rougher runs with fewer k-points give the states these energies in meV per Gd, by the share of Gd–Gd pairs that are opposed: this order (1/3 at 4.58 Å), −14.6; 2/3 at 4.58 Å, −12.7; parallel, 0; all at 4.58 Å, +5.3. With the full k-points, and relaxed only where that promised a gain, this state lies 12.3 meV per Gd below parallel spins. Relaxing this order promised next to no gain, so its structure is the one to which the parallel start relaxed.", "Band gap (PBEsol): none, so it is a metal. The density of states at the Fermi level, averaged over about 0.1 eV, is 0.59 per eV per atom."]}, "run_times": {"this_calculation": ["PBEsol single point, 6 runs (spin-polarised): from 3 s (4 atoms, 5×5×5 k-mesh) to 7 s (8 atoms, 250 k-points, light settings) on 4 vCPUs (AMD EPYC), summing to 31 s.", "PBEsol single point (8 atoms, 1,728 k-points, spin-polarised): 13 s on 16 vCPUs (AMD EPYC).", "PBEsol relaxation (4 atoms, 500 k-points, spin-polarised, 5 steps): 7 s on 4 vCPUs (AMD EPYC).", "PBEsol relaxation, 2 runs (4 atoms, spin-polarised, 4 steps): 7 s (2,916 k-points) and 32 s (3,456 k-points) on 16 vCPUs.", "PBEsol single point with band energies (8 atoms, 1,728 k-points, bands at 121 k-points, spin-polarised): 25 s on 16 vCPUs (Intel Xeon).", "Together these used 23 vCPU-minutes."]}}